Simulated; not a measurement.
{"formula": "ScSbTe", "space_group": "I4/mmm", "property": "plasma frequency and Fermi velocity", "method": {"name": "r²SCAN+rVV10", "program": "The DFT code and BoltzTraP2 26.3.1", "known_error": "In our tests on 28 metals, its plasma frequencies missed the measured ones by 13% in the median and were mostly too high, most of all in the magnets Fe and FeSn, at 1.7 and 2.6 times the measured."}, "notes": ["The sums over the Fermi surface are at 300 K, without spin–orbit coupling. The plasma frequency is Drude's, unscreened. All electrons are taken to have one mean free path λ, which isn't calculated. Correlations that make electrons heavier are left out."], "caution": "Some of these results are doubtful; see the notes after them.", "structure": {"cell": {"a": 4.132, "c": 17.845}, "sites": [["Sc", "4e", 0, 0, 0.1405], ["Sb", "4c", 0, 0.5, 0], ["Te", "4e", 0, 0, 0.3106]], "relaxed_in": "r²SCAN+rVV10", "starting_structure": "a calculated one from the Alexandria database"}, "values": {"plasma_frequency_eV": 3.4, "rms_fermi_velocity_1e5_m_per_s": 9.61, "resistivity_times_mean_free_path_1e-16_ohm_m2": 48.0, "lowest_plasma_frequency_eV": 0.7, "highest_plasma_frequency_eV": 4.13, "resistivity_times_mean_free_path_along_best_axis_1e-16_ohm_m2": 33.2, "resistivity_times_mean_free_path_along_worst_axis_1e-16_ohm_m2": 455}, "ground_state": {"method": "r²SCAN+rVV10", "program": "dft", "energy_above_hull_meV_per_atom": 83, "magnetic_order": "none"}, "notes_on_the_results": {"notes": ["The plasma frequency is 4.13 eV in the ab plane and 0.70 along c, with a root mean square of 3.40. On their own k-mesh, these sums have 0.12 states per eV and atom at the Fermi level.", "The resistivity times λ is 33.2 × 10⁻¹⁶ Ω m² in the ab plane and 455 along c, with a harmonic mean of 48.0.", "These figures aren't quite converged: between the two densest k-meshes that were used, the lowest, the middle and the highest plasma frequency differ by 0.01, 0.19 and 0.19 eV, and their root mean square by 4%.", "A check of the slopes at some points suggests that the interpolation makes the plasma frequency about 6% too low."]}, "run_times": {"this_property": ["r²SCAN+rVV10 single point with band energies (6 atoms, 400 k-points, bands at 60 k-points): 10 s on 4 vCPUs (AMD EPYC).", "r²SCAN+rVV10 single point with band energies, 18 runs (6 atoms, 400 k-points): from 7 s (bands at 157 k-points) to 44 s (bands at 2,970 k-points) on 16 vCPUs (AMD EPYC), summing to 6.5 min.", "BoltzTraP2, band interpolation and Boltzmann transport, 5 runs (6 atoms, 3 bands): from 3 s (60 irreducible k-points) to 27 s (2,208 irreducible k-points) on 4 vCPUs (AMD EPYC), summing to 48 s.", "BoltzTraP2, band interpolation and Boltzmann transport, 2 runs (6 atoms, 3 bands): 4.1 min (6,664 irreducible k-points) and 19 min (14,850 irreducible k-points) on 32 vCPUs.", "Together these used 14 vCPU-hours."]}}